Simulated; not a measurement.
{"formula": "Ca4Mg4Fe3H22", "space_group": "P-43m", "property": "Mössbauer parameters", "of": {"nucleus": "57Fe"}, "method": {"name": "r²SCAN", "program": "dft", "known_error": "In our tests its isomer shifts missed 37 measured ones by 0.07 mm/s on average, and its splittings were typically a quarter off, but far more in FeSi, FeP and FeSe and where d orbitals are nearly degenerate."}, "notes": ["The parameters are for atoms at rest. Velocities are for the γ ray of 14.41 keV. The splitting has the sign of eQVzz, for the excited level's tabulated quadrupole moment Q of +160 mb (Stone, IAEA, INDC(NDS)-0833, 2021).", "The isomer shift is against α-iron, at room temperature, from the density at the nucleus by a straight line that is fitted to the measured shifts of 37 sites.", "The remaining notes are on the crystal's structure and ground state.", "The gap in r²SCAN is typically 20 to 30% too narrow, by our tests."], "values": {"sites": {"Fe": {"isomer_shift_mm_per_s": -0.01, "quadrupole_splitting_mm_per_s": 0.32, "Vzz_1e21_V_per_m2": 1.9, "asymmetry": 0, "Vzz_axis": "along ⟨100⟩ (towards a neighbouring H)"}}}, "structure": {"cell": {"a": 6.635}, "sites": [["Ca", "4e", 0.2075, 0.2075, 0.2075], ["Mg", "4e", 0.711, 0.711, 0.711], ["Fe", "3c", 0, 0.5, 0.5], ["H", "4e", 0.8712, 0.8712, 0.8712], ["H", "6g", 0.2363, 0.5, 0.5], ["H", "12h", 0.263, 0.5, 0]], "relaxed_in": "r²SCAN", "starting_structure": "a calculated one from the Materials Project"}, "ground_state": {"method": "r²SCAN", "program": "dft", "energy_above_hull_meV_per_atom": 0, "magnetic_order": "none"}, "notes_on_the_results": {"notes": ["By Löwdin's projections, Fe's d orbitals hold 7.23 electrons, and dxy + dx²−y² − (dxz + dyz)/2 − dz² is +0.03, with z along the axis of Vzz. These counts move charge from anions to cations, so they compare only between sites with like neighbours, and to about 0.03 electron. A positive imbalance makes Vzz more positive, but uneven p orbitals, which aren't counted, often outweigh it."]}, "run_times": {"this_property": ["r²SCAN single point with electric field gradients (33 atoms, 128 k-points): 18 s on 4 vCPUs (AMD EPYC).", "r²SCAN single point (33 atoms, 128 k-points): 18 s on 4 vCPUs (AMD EPYC).", "Together these used 2.4 vCPU-minutes."]}}